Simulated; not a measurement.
{"formula": "ScGa7N8", "space_group": "Cm", "property": "vacancy", "of": {"defect": "Ga vacancy", "site": ["Ga", "2a", 0.504, 0, 0.0043], "charge": 0}, "method": {"name": "r²SCAN supercell, relaxed in a fixed cell", "program": "dft", "known_error": "In 25 pure metals the vacancy's energy was 0.3 eV from the measured one on average and up to 1.1 eV off, and five vacancies other than O's in compounds with a gap were 0.2 to 1.1 eV too low; no alloy or metallic compound was checked, and of magnetic compounds only two oxides, whose O vacancies were 0.3 and 0.9 eV too high."}, "notes": ["It is in a supercell of 64 atoms that repeats every 10.0 Å.", "In the compound the chemical potential of Ga is at most its element's, and wherever it is lower, the vacancy costs less by as much.", "Only the neutral defect was calculated, though in a crystal with a gap a charged one may cost less.", "An element's sites are numbered in the order in which the structure lists them.", "The remaining notes are on the crystal's structure and ground state.", "The gap in r²SCAN is typically 20 to 30% too narrow, by our tests."], "caution": "Some of these results are doubtful; see the notes after them.", "structure": {"cell": {"a": 10.434, "b": 6.445, "c": 7.64, "beta": 133}, "sites": [["Sc", "2a", 0, 0, 0], ["Ga", "2a", 0.0884, 0, 0.6671], ["Ga", "2a", 0.504, 0, 0.0043], ["Ga", "2a", 0.5812, 0, 0.6645], ["Ga", "4b", 0.2518, 0.2526, 0.5012], ["Ga", "4b", 0.338, 0.248, 0.1709], ["N", "2a", 0.1984, 0, 0.9997], ["N", "2a", 0.2771, 0, 0.6679], ["N", "2a", 0.6937, 0, 0.0023], ["N", "2a", 0.7623, 0, 0.6538], ["N", "4b", 0.027, 0.2599, 0.1763], ["N", "4b", 0.4406, 0.2518, 0.5021]], "relaxed_in": "r²SCAN", "starting_structure": "an ordered model of a disordered alloy, made by putting other elements into a structure from the Materials Project or the Crystallography Open Database and relaxing it with the learned potential PET-OMat"}, "values": {"formation_energy_with_its_atom_put_in_its_element_eV": 7.3, "the_same_with_no_atom_moved_eV": 7.98, "element_as": "α-Ga (space group Cmce)", "change_of_net_moment_muB": 3.0}, "ground_state": {"method": "r²SCAN", "program": "dft", "energy_above_hull_meV_per_atom": 71, "magnetic_order": "none"}, "notes_on_the_results": {"notes": ["Of the sites that DFT relaxed, the cheapest is Ga2.", "Relaxing moves the nearest atoms: 4 N by 0.11 to 0.31 Å outwards.", "The crystal's gap in r²SCAN is 2.57 eV, and the vacancy leaves 3.0 empty states in it, about 1.1 eV above the valence band. Its filled levels lie up to about 0.2 eV above the valence band.", "Many real oxides, nitrides and halides trap a hole on one or two anions beside a cation's vacancy, and a functional without exact exchange tends to spread it. So such a vacancy's empty levels may lie much deeper in the gap, and nothing here shows that it is a shallow acceptor.", "A learned potential (PET-OMat) gave DFT its first guesses. It also pushed the atoms around this vacancy to look for other minima, and found four low ones, of which DFT took the two lowest. None of those led DFT to a clearly lower form. From the undistorted crystal, DFT reached the same energy. 12 further starting structures for DFT, on three of the sites, had a new bond between two of the vacancy's anions. Those gave no clearly lower form. Also relaxed: Ga3 from its first guess, 0.03 eV higher (its largest move is N's 0.28 Å); Ga5 from its first guess, 0.05 eV higher (its largest move is N's 0.29 Å); Ga1 from its first guess, 0.06 eV higher (its largest move is N's 0.27 Å); Ga4 from its first guess, 0.13 eV higher; Ga2 from a pushed guess, 0.18 eV higher; Ga4 from a pushed guess, 0.54 eV higher; Ga5 from a pushed guess, 0.74 eV higher; Ga4 from another pushed guess, 1.05 eV higher; Ga2 from another pushed guess, 1.10 eV higher; Ga4 from another pushed guess, 1.14 eV higher; Ga2 from a starting structure with bonded anions, 1.25 eV higher; Ga5 from another pushed guess, 1.28 eV higher; and 9 more."]}, "run_times": {"this_property": ["The learned potential PET-OMat, relaxations of a supercell with a vacancy (63 atoms, 5 defect positions): 2.1 min on 16 vCPUs (AMD EPYC).", "r²SCAN relaxation in a fixed cell, 15 runs (2×2×2 k-mesh): from 3 s (64 atoms, 4 steps) to 5 s (63 atoms, spin-polarised, 7 steps) on one H100 GPU, summing to 65 s.", "r²SCAN relaxation in a fixed cell, 34 runs (63 atoms, 2×2×2 k-mesh): from 28 s (4 steps) to 3.2 min (spin-polarised, 24 steps) on 16 vCPUs, summing to 32 min.", "r²SCAN relaxation in a fixed cell, 8 runs (63 atoms, 2×2×2 k-mesh): from 40 s (5 steps) to 3.7 min (12 steps) on 4 vCPUs, summing to 14 min.", "r²SCAN single point, 39 runs: from 6 s (16 atoms, 32 k-points) to 3.8 min (63 atoms, 3×3×3 k-mesh, spin-polarised) on 4 vCPUs, summing to 50 min.", "r²SCAN single point, 35 runs (63 atoms, spin-polarised): from 18 s (2×2×2 k-mesh) to 81 s (3×3×3 k-mesh) on 16 vCPUs, summing to 21 min.", "Together these used 19 vCPU-hours and 65 s of an H100.", "Its runs, timed or not, include those on the perfect crystal, but not any shared ones behind its element's energy."]}}